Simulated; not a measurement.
{"formula": "Pd3Au2Bi2", "space_group": "C2/m", "property": "relaxed structure and formation energy", "method": {"name": "r²SCAN", "program": "dft", "known_error": "On compounds other than oxides and halides in our tests, it missed measured formation enthalpies by 0.06 eV per atom and volumes by 1.6% on average. Its competing phases and elements may have used any of our builds. Put on one zero, their energies agreed within 0.13 meV per atom in nine of ten, but about one magnetic run in fifty ended in another state."}, "notes": ["DFT took every step of the relaxation. No distortion of lower symmetry was looked for, except any that an order of spins or orbitals brings, so the crystal may be unstable against one.", "The values with spin–orbit coupling rest on a further run, with no atom moved. All the others leave it out. In our tests on four compounds of Pb, formation energies lay 0.12 eV per atom below measured enthalpies on average without the coupling, and 0.03 below with it.", "The hull is built from a list of measured and predicted phases of these elements, in the same method. Most of those were relaxed by a learned potential and then loosely by DFT, which in a few left the potential's cell as it was.", "In our tests the cohesive energies of 22 transition metals missed by 0.4 eV per atom on average, and a compound carries its elements' errors in proportion.", "Without spin–orbit coupling, which lowers free atoms of Tl, Pb, Bi and Po, the cohesive energy is too high.", "The states at the Fermi level are averaged over about 0.1 eV.", "A label such as Pd1 counts that element's sites, in the structure's order.", "The formation energy is relative to fcc Pd (ferromagnetic in r²SCAN, unlike the real metal; the moments lower that metal by about 10 meV per Pd atom), fcc Au and rhombohedral Bi.", "Our list of phases has no other structure of this formula, so none was compared."], "values": {"formation_energy_eV_per_atom": -0.141, "energy_above_hull_meV_per_atom": 75, "cohesive_energy_eV_per_atom": 3.53, "band_gap_eV": 0.0, "states_at_fermi_level_per_eV_per_atom": 0.31, "unenhanced_sommerfeld_coefficient_mJ_per_K2_per_mol_of_atoms": 0.74, "density_g_per_cm3": 13.92, "volume_Å3_per_atom": 19.28, "magnetic_order": "none", "formation_energy_with_spin_orbit_eV_per_atom": -0.074, "band_gap_with_spin_orbit_eV": 0.0, "states_at_fermi_level_with_spin_orbit_per_eV_per_atom": 0.35, "dimensions_of_bonding": 3, "is_polar": false, "nearest_neighbours_Å": {"Pd–Bi": 2.76, "Pd–Au": 2.84}, "neighbours": {"Pd1": "2 Au at 2.90 Å, 4 Bi at 2.93 Å and 6 Pd (4 at 3.02 and 2 at 3.03 Å) [cuboctahedron]", "Pd2": "4 Bi (1 at 2.76, 2 at 2.80 and 1 at 2.86 Å), 3 Au (1 at 2.84 and 2 at 2.99 Å) and 3 Pd (2 at 3.02 and 1 at 3.03 Å)", "Au": "4 Pd (1 at 2.84, 1 at 2.90 and 2 at 2.99 Å), 3 Au (2 at 2.96 and 1 at 3.08 Å) and 5 Bi (1 at 3.05, 2 at 3.09 and 2 at 3.45 Å)", "Bi": "6 Pd at 2.76 to 2.93 Å and 5 Au (1 at 3.05, 2 at 3.09 and 2 at 3.45 Å)"}, "shortest_distances_of_other_pairs_Å": {"Bi–Bi": 3.71}, "lowest_mixture_of_other_formulas": [{"formula": "PdBi", "space_group": "P6_3/mmc", "share_of_atoms": 0.524, "formation_energy_eV_per_atom": -0.298, "structure_is_from": "the Materials Project"}, {"formula": "Pd3Au8", "space_group": "C2/m", "share_of_atoms": 0.393, "formation_energy_eV_per_atom": -0.099, "structure_is_from": "Alexandria"}, {"formula": "Pd5Bi2", "space_group": "C2/m", "share_of_atoms": 0.083, "formation_energy_eV_per_atom": -0.256, "structure_is_from": "the Materials Project"}], "energy_above_that_mixture_meV_per_atom": 75}, "structure": {"cell": {"a": 8.997, "b": 4.428, "c": 6.985, "beta": 104.05}, "sites": [["Pd", "2a", 0, 0, 0], ["Pd", "4i", 0.2796, 0, 0.83], ["Au", "4i", 0.1445, 0, 0.4184], ["Bi", "4i", 0.4168, 0, 0.2294]], "relaxed_in": "r²SCAN", "before_relaxation": {"source": "a calculated one from the Alexandria database", "space_group": "P-1", "cell": {"a": 4.446, "b": 5.079, "c": 6.967, "alpha": 101.19, "beta": 90.54, "gamma": 115.88}, "sites": [["Pd", "1a", 0, 0, 0], ["Pd", "2i", 0.2829, 0.5629, 0.833], ["Au", "2i", 0.1428, 0.2852, 0.4199], ["Bi", "2i", 0.4159, 0.8315, 0.2333]]}}, "notes_on_the_results": {"notes": ["The crystal's relaxation began in space group P-1 with 7 atoms in the primitive cell, and ended within 0.03 Å of the higher symmetry of space group C2/m.", "No lower state came from starting with parallel spins."]}, "run_times": {"relaxation_and_ground_state": ["The learned potential PET-MAD, first guess at the structure, which DFT may not use (7 atoms): 11 s on 4 vCPUs (Intel Xeon).", "r²SCAN single point, 4 runs (7 atoms): from 13 s (80 k-points, spin-polarised) to 19 s (280 k-points, light settings) on 4 vCPUs (AMD EPYC), summing to 64 s.", "r²SCAN single point, 4 runs (7 atoms, 280 k-points, spin-polarised, light settings): 11 to 15 s each on 16 vCPUs (AMD EPYC), summing to 53 s.", "r²SCAN relaxation, 6 runs (7 atoms): from 10 s (120 k-points, 5 steps) to 97 s (720 k-points, 8 steps) on 16 vCPUs (AMD EPYC), summing to 3.9 min.", "r²SCAN single point with band energies (7 atoms, 360 k-points, bands at 866 k-points): 22 s on 16 vCPUs (AMD EPYC).", "r²SCAN single point with density of states (7 atoms, 144 k-points, 1,152-point k-mesh for the density of states): 14 s on 16 vCPUs (AMD EPYC).", "r²SCAN+SOC single point with density of states (7 atoms, 144 k-points, 1,152-point k-mesh for the density of states): 54 s on 16 vCPUs (AMD EPYC).", "Together these used 1.8 vCPU-hours."]}}